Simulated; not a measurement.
{"formula": "Zn2SiO5", "space_group": "Imm2", "property": "piezoelectric response", "method": {"name": "r²SCAN, from the Berry phases and stresses of strained cells, the Born charges and the vibrations at Γ, at 0 K", "program": "dft", "known_error": "In our tests of r²SCAN on three crystals like wurtzite, d₃₃ was 2 to 20% from the measured one, and a soft crystal's coefficients, or those whose electrons' and atoms' parts largely cancel, can be much further off."}, "notes": ["The coefficients are the independent ones of one domain, in Voigt's notation, with x along a and y in the plane of a and b. e is for a held strain, and d for a free crystal.", "The remaining notes are on the crystal's structure and ground state.", "The gap in r²SCAN is typically 20 to 30% too narrow, by our tests."], "structure": {"cell": {"a": 7.686, "b": 11.125, "c": 5.078}, "sites": [["Zn", "8e", 0.2222, 0.1541, 0], ["Si", "4d", 0, 0.1376, 0.488], ["O", "2a", 0, 0, 0.3782], ["O", "2b", 0, 0.5, 0.629], ["O", "4c", 0.3471, 0, 0.9613], ["O", "4d", 0, 0.1431, 0.8072], ["O", "8e", 0.1733, 0.1996, 0.3665]], "relaxed_in": "r²SCAN", "starting_structure": "a calculated one from the Alexandria database"}, "values": {"largest_longitudinal_e_C_per_m2": 0.42, "largest_longitudinal_d_pC_per_N": 5.2, "largest_shear_d_pC_per_N": 7.6, "size_of_hydrostatic_d_pC_per_N": 0.6, "largest_longitudinal_g_mV_m_per_N": 100, "largest_thickness_coupling_k2_percent": 2.6, "largest_shear_thickness_coupling_k2_percent": 5.1, "largest_clamped_film_e31f_C_per_m2": 0.61, "largest_harvesting_figure_GPa": 7.6, "e_C_per_m2": {"e15": -0.17, "e24": -0.1, "e31": -0.14, "e32": -0.43, "e33": 0.42}, "d_pC_per_N": {"d15": -4.5, "d24": -5.3, "d31": -1.3, "d32": -3.2, "d33": 5.2}, "elastic_constants_GPa": {"C11": 147, "C12": 98.2, "C13": 71.5, "C22": 191, "C23": 60.8, "C33": 137, "C44": 18.2, "C55": 37.4, "C66": 31.2}}, "ground_state": {"method": "r²SCAN", "program": "dft", "energy_above_hull_meV_per_atom": 115, "magnetic_order": "none"}, "notes_on_the_results": {"notes": ["The longitudinal e is largest in size along c, at +0.42 C/m². Of that, −0.35 comes from the electrons with the atoms held, and +0.77 from the atoms' shifts.", "A plate's most nearly longitudinal thickness vibration has a coupling k² of up to 2.6%, with the plate's normal along c. Along it, the static permittivity with the cell held is 5.4, and the stiffness against stretching is 137 GPa. A shear thickness vibration's k² is up to 5.1%, with the normal along (x, y, z) = (0.00, 0.52, 0.86). Its motion is along (x, y, z) = (0.00, 0.87, −0.48), with an e of 0.34 C/m² in size and a stiffness at zero field of 44.1 GPa. The static permittivity along that normal is 5.4.", "In a film that its substrate holds in the plane, the transverse coefficient e₃₁,f, which is the charge on its faces for a stretch in the plane, is up to 0.61 C/m² in size, with the film's normal along c. With that normal, e₃₁,f is −0.61 C/m² for a stretch along (x, y, z) = (0.00, 1.00, 0.00), against −0.36 for one across that. Of the −0.61, +0.30 comes from the electrons with the atoms held, and −0.91 from the atoms' shifts. The harvesting figure e₃₁,f²/ε is up to 7.6 GPa, with the normal along c, where the film's relative permittivity is 5.6.", "In size, the largest longitudinal d is 5.2 pC/N, along c. The largest voltage coefficient g of a plate with electrodes on its faces, which is d over the free crystal's permittivity, both along its normal, is 100 mV m/N, along c. The largest shear coefficient of any cut is 7.6 pC/N in size, with the field along (x, y, z) = (0.00, 0.52, 0.85), and the shear in a plane that contains the field. The hydrostatic coefficient, which is the polarisation that an equal pressure on all sides gives, is 0.6 pC/N in size. For a field along the polar axis, in whichever sense gives the larger result, the least of the three principal strain coefficients is −3.2 pC/N."]}, "run_times": {"this_property": ["r²SCAN DFPT Γ-point phonons, permittivity and Born charges with their ground state (16 atoms, 72 k-points, further k-points of its own for the field's response): 39 s on 16 vCPUs (AMD EPYC).", "r²SCAN single point with Berry-phase polarisation, 7 runs (16 atoms, 5×5×5 k-mesh): 24 to 74 s each on 4 vCPUs, summing to 6.1 min.", "Together these used 35 vCPU-minutes."]}}